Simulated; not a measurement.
{"property": "hyperfine couplings of a paramagnetic defect, as ESR and ENDOR would see them", "host": "α-quartz SiO₂", "formula": "SiO2", "defect": "an interstitial F next to an interstitial F", "symbol": "F_i–F_i", "charge": -1, "spin_S": "1/2", "method": "Every coupling is calculated by DFT, and not measured, in the plane-wave PAW program VASP 6.6.1 (a patched build), with the tensors as in Szász, Hornos, Marsman and Gali (Phys. Rev. B 88, 075202). Each is under its method's name: the screened hybrid HSE06; DD-PBE0, an unscreened hybrid with a share of 1/ε∞ = 0.417 of exact exchange (with ε∞ from r²SCAN in our DFT code); the meta-GGA r²SCAN; or the GGA PBEsol. With less exact exchange a trapped carrier tends to spread further. The cell has 144 sites, on r²SCAN's lattice from our DFT code, with the Γ point alone, a cutoff of 400 eV and the PAW files F, O and Si_GW. The starting structure and the spin came from an earlier search over sites, shapes and spins, in r²SCAN and HSE06 in our DFT code. HSE06 relaxed it at that spin, aiming at forces under 0.05 eV/Å. Each method was then made self-consistent at that one structure and spin, from HSE06's orbitals. The contact term includes VASP's perturbative term for the core's polarisation at F and O, which VASP finds with a GGA's potential in every method. It leaves out the frozen core's polarisation at Si. The calculation is scalar-relativistic, with no spin–orbit coupling, and so has no g shift and no orbital term. It has no vibrations either. Nuclear spins, moments and abundances are from EasySpin's table, after Stone (IAEA INDC(NDS)-0658 and 0650).", "lab_check": "For nuclei other than transition-metal guests' own, the method passed its check against 73 measured couplings of 45 centres: HSE06's median error in a coupling's size was 7%, with 65 within 30%. DD-PBE0's was 7%, r²SCAN's 10% and PBEsol's 19%. HSE06's median error in 16 measured quadrupole couplings' sizes was 8%, and 58 of 71 centres had the point group of their source's model. Signs weren't checked, and many of the measured values were read from abstracts or from others' tables. Another 8 measured centres have no finished calculation.", "known_error": "In tests in HSE06 on a few centres, the largest coupling of the atom with the most spin changed by up to 7% in a cell twice as large (5 centres, in SiC, AlN, Si₃N₄ and HfO₂), by up to 3% with a higher cutoff and finer grids (9 centres), and by under 1% when relaxed further (10). In the first two of those tests, weaker couplings changed by up to 11% and 6%. All of those were at the Γ point. For five more centres in smaller cells of InGaZnO₄, In₂O₃ and ZnO, three of them at a mean-value point, the higher cutoff and finer grids changed none by over 4%. In narrower gaps the spin reaches further, and the errors are larger: for Se⁺ in Si, in PBEsol, 512 sites on a mesh changed the nearest Si's coupling by about 20%, and a weaker one by over a factor of two. Each PAW file was tested on a few small radicals or free ions, against all-electron X2C in PySCF in the same functional, with the coupling's operator by our own code. Each isotope below has VASP's error in a for the worst test with s-like spin, and for the worst with pure p or d spin, whose a comes from polarisation alone, where there was such a test. Those errors are percentages of the all-electron HSE06 value, and a positive one lies on the side away from zero. With p or d spin, much of r²SCAN's and PBEsol's difference from HSE06 in a is this error in the core's treatment, so b and the atoms' spins compare the functionals more fairly. The field gradients weren't tested in that way. Quadrupole couplings of B, Zn, Ga, Ge and In may be somewhat off. Searching 61 defects again, with three times the random moves, found a lower state at 7 of their 183 stable charges (4%).", "definitions": "Couplings are for H = S·A·I, with the state's whole spin S, and include the sign of the isotope's magnetic moment. The isotropic part a is the contact term. The axial part b is half of the dipolar principal value of largest size, so an axial tensor has a + 2b along its axis and a − b across it. At g = 2, 28.0 MHz splits a line by 1 mT. Vzz is the electric field gradient's principal value of largest size, and η is |Vxx − Vyy|/|Vzz|. In the methods other than HSE06, b and Vzz are from the principal values whose axes lie nearest to HSE06's. An atom's spin is the net spin, in electrons, of all the space that is nearer to it than to any other atom, so a vacancy's is shared among its neighbours. The parts by angular momentum are those within its PAW sphere, which misses much of a diffuse orbital and can take in some of a neighbour's. Places are in Å from the defect's middle. They and the axes are in the Cartesian frame of the primitive cell below. A small v is a vacancy.", "notes": ["In the search this charge was never the lowest, at any Fermi level in the gap, so it would be seen only out of equilibrium, as after light or irradiation.", "DD-PBE0 gathers the spin more tightly, and has a force of 0.7 eV/Å at this structure. In a host that screens so weakly HSE06 can still spread a hole too far."], "structure_in_HSE06": {"in_words": "One F lies between the sites, with 1 Si at 1.70 Å. One F lies between the sites, with 1 Si at 1.66 Å. Those two atoms are 2.38 Å apart.", "atoms_as_element_x_y_z_spin": ["F 0.86 -0.47 0.67 0.00", "F -0.86 0.47 -0.67 0.01", "Si 0.47 1.09 0.09 -0.01", "O 1.52 0.71 -1.25 0.36", "O 2.12 1.65 0.70 0.57"]}, "spin_on_all_atoms_by_element": {"HSE06": {"F": 0.01, "O": 1.0, "Si": -0.01}, "DD-PBE0": {"F": 0.0, "O": 1.01, "Si": -0.01}, "r²SCAN": {"F": 0.02, "O": 0.99, "Si": -0.01}, "PBEsol": {"F": 0.03, "O": 0.96, "Si": 0.0}}, "isotopes": {"¹⁹F": {"I": "1/2", "γ/2π_MHz/T": 40.078, "natural_abundance_percent": 100.0, "tests_on_radicals": {"with s-like spin": {"all_electron_a_in_HSE06_MHz": 999, "VASP's_error_percent": {"HSE06": -1, "r²SCAN": 7, "PBEsol": 0}}, "with pure p spin": {"all_electron_a_in_HSE06_MHz": 153, "VASP's_error_percent": {"HSE06": 32, "r²SCAN": 205, "PBEsol": 59}}, "VASP's_error_in_b_in_HSE06_percent": 1}}, "¹⁷O": {"I": "5/2", "γ/2π_MHz/T": -5.774, "Q_barn": -0.0256, "natural_abundance_percent": 0.038, "tests_on_radicals": {"with s-like spin": {"all_electron_a_in_HSE06_MHz": -275, "VASP's_error_percent": {"HSE06": 3, "r²SCAN": 15, "PBEsol": 6}}, "with pure p spin": {"all_electron_a_in_HSE06_MHz": -58.8, "VASP's_error_percent": {"HSE06": 5, "r²SCAN": 69, "PBEsol": 19}}, "VASP's_error_in_b_in_HSE06_percent": 2}}, "²⁹Si": {"I": "1/2", "γ/2π_MHz/T": -8.465, "natural_abundance_percent": 4.6832, "tests_on_radicals": {"with s-like spin": {"all_electron_a_in_HSE06_MHz": -416, "VASP's_error_percent": {"HSE06": 1, "r²SCAN": -5, "PBEsol": 2}}, "with pure p spin": {"all_electron_a_in_HSE06_MHz": -145, "VASP's_error_percent": {"HSE06": 3, "r²SCAN": -15, "PBEsol": 8}}, "VASP's_error_in_b_in_HSE06_percent": -1}}}, "about_the_shells": "No symmetry was imposed on the runs. The approximate point group has those of the crystal's operations that keep the nearby atoms within 0.07 Å (0.2 Å in a flexible network, if its bonds match), and the main spins and their couplings within 15%, in HSE06 or on a mesh if one was run. Spins and tensors are averaged over it, since the supercell and its k-point often have less symmetry than the defect. Where they split like nuclei by more than that, the group found is too low. A shell is the nuclei of one element that lie about as far from the defect's middle and whose principal values match within about 5% of the largest, by symmetry or by chance. Its values are their mean, and its place, neighbours and axis are those of one of them. Only the defect's own atoms, those with the most spin and the most strongly coupled are given, and none that lies nearly as close to the defect's image in the next cell. The values are for one frozen structure, whose spin can be gathered on fewer atoms than ESR finds. A real centre that hops or tunnels between like distortions shows their average, and one on another of the host's sites may differ.", "approximate_point_group": "C1", "shells": [{"nucleus": "¹⁹F", "count": 1, "role": "the defect's own", "place_Å": "-0.86 0.47 -0.67", "from_the_nearest_atom_with_the_most_spin_Å": 3.49, "neighbours": "1 Si at 1.66 Å", "spin_on_each_atom": {"HSE06": 0.009, "DD-PBE0": 0.004, "r²SCAN": 0.017, "PBEsol": 0.023}, "spin_in_its_sphere_in_HSE06": {"p": 0.009}, "isotropic_a_MHz": {"HSE06": 1.49, "DD-PBE0": -0.34, "r²SCAN": 9.38, "PBEsol": -0.39}, "core's_part_of_a_in_HSE06_MHz": -13.6, "axial_b_MHz": {"HSE06": 20.2, "DD-PBE0": 9.84, "r²SCAN": 34.8, "PBEsol": 42.7}, "principal_values_in_HSE06_MHz": [41.8, -20.2, -17.1], "axis_of_b_in_HSE06": "0.74 -0.24 -0.63"}, {"nucleus": "¹⁹F", "count": 1, "role": "the defect's own", "place_Å": "0.86 -0.47 0.67", "from_the_nearest_atom_with_the_most_spin_Å": 2.46, "neighbours": "1 Si at 1.70 Å", "spin_on_each_atom": {"HSE06": -0.001, "DD-PBE0": -0.003, "r²SCAN": 0.002, "PBEsol": 0.011}, "isotropic_a_MHz": {"HSE06": -21.3, "DD-PBE0": -25.8, "r²SCAN": -18.8, "PBEsol": -13.8}, "core's_part_of_a_in_HSE06_MHz": 0.12, "axial_b_MHz": {"HSE06": 6.02, "DD-PBE0": 4.76, "r²SCAN": 10.7, "PBEsol": 24.4}, "principal_values_in_HSE06_MHz": [-28.8, -25.9, -9.29], "axis_of_b_in_HSE06": "0.56 0.39 0.73"}, {"nucleus": "¹⁷O", "count": 1, "role": "the one with the most spin in HSE06", "place_Å": "2.12 1.65 0.70", "neighbours": "2 Si at 1.66 to 1.85 Å", "spin_on_each_atom": {"HSE06": 0.575, "DD-PBE0": 0.666, "r²SCAN": 0.52, "PBEsol": 0.449}, "spin_in_its_sphere_in_HSE06": {"s": 0.011, "p": 0.48}, "isotropic_a_MHz": {"HSE06": -55.1, "DD-PBE0": -71.7, "r²SCAN": -77.3, "PBEsol": -30.1}, "core's_part_of_a_in_HSE06_MHz": 77.1, "axial_b_MHz": {"HSE06": -92.0, "DD-PBE0": -106, "r²SCAN": -83.4, "PBEsol": -69.8}, "principal_values_in_HSE06_MHz": [-239, 37.1, 36.7], "axis_of_b_in_HSE06": "-0.27 0.61 0.75", "quadrupole_coupling_eQVzz/h_MHz": {"HSE06": -8.35, "DD-PBE0": -10.3, "r²SCAN": -7.12, "PBEsol": -5.53}, "η_in_HSE06": 0.92}, {"nucleus": "¹⁷O", "count": 1, "place_Å": "1.52 0.71 -1.25", "from_the_nearest_atom_with_the_most_spin_Å": 2.25, "neighbours": "2 Si at 1.63 to 1.75 Å", "spin_on_each_atom": {"HSE06": 0.359, "DD-PBE0": 0.303, "r²SCAN": 0.36, "PBEsol": 0.345}, "spin_in_its_sphere_in_HSE06": {"s": 0.008, "p": 0.305}, "isotropic_a_MHz": {"HSE06": -43.4, "DD-PBE0": -54.5, "r²SCAN": -53.8, "PBEsol": -18.2}, "core's_part_of_a_in_HSE06_MHz": 49.3, "axial_b_MHz": {"HSE06": -59.3, "DD-PBE0": -51.5, "r²SCAN": -58.8, "PBEsol": -54.3}, "principal_values_in_HSE06_MHz": [-162, 15.9, 15.8], "axis_of_b_in_HSE06": "0.68 0.15 0.72", "quadrupole_coupling_eQVzz/h_MHz": {"HSE06": 5.93, "DD-PBE0": 5.41, "r²SCAN": 5.8, "PBEsol": 5.45}, "η_in_HSE06": 0.74}, {"nucleus": "²⁹Si", "count": 1, "place_Å": "3.17 1.11 1.87", "from_the_nearest_atom_with_the_most_spin_Å": 1.66, "neighbours": "4 O at 1.60 to 1.66 Å", "spin_on_each_atom": {"HSE06": 0.0, "DD-PBE0": -0.001, "r²SCAN": -0.002, "PBEsol": 0.002}, "spin_in_its_sphere_in_HSE06": {"s": -0.002, "p": -0.004, "d": 0.003}, "isotropic_a_MHz": {"HSE06": 20.2, "DD-PBE0": 25.0, "r²SCAN": 20.5, "PBEsol": 15.6}, "axial_b_MHz": {"HSE06": -1.24, "DD-PBE0": -1.28, "r²SCAN": -1.03, "PBEsol": -1.03}, "principal_values_in_HSE06_MHz": [21.6, 21.3, 17.7], "axis_of_b_in_HSE06": "0.70 -0.62 0.37"}, {"nucleus": "¹⁷O", "count": 1, "place_Å": "3.25 2.29 2.96", "from_the_nearest_atom_with_the_most_spin_Å": 2.61, "neighbours": "2 Si at 1.61 to 1.62 Å", "spin_on_each_atom": {"HSE06": 0.023, "DD-PBE0": 0.02, "r²SCAN": 0.029, "PBEsol": 0.032}, "spin_in_its_sphere_in_HSE06": {"s": 0.001, "p": 0.021}, "isotropic_a_MHz": {"HSE06": -10.2, "DD-PBE0": -11.1, "r²SCAN": -11.6, "PBEsol": -8.86}, "core's_part_of_a_in_HSE06_MHz": 3.3, "axial_b_MHz": {"HSE06": -4.41, "DD-PBE0": -3.99, "r²SCAN": -5.29, "PBEsol": -5.37}, "principal_values_in_HSE06_MHz": [-19.0, -5.85, -5.67], "axis_of_b_in_HSE06": "0.63 -0.20 0.75", "quadrupole_coupling_eQVzz/h_MHz": {"HSE06": -5.54, "DD-PBE0": -5.71, "r²SCAN": -5.21, "PBEsol": -5.12}, "η_in_HSE06": 0.16}, {"nucleus": "²⁹Si", "count": 1, "place_Å": "0.47 1.09 0.09", "from_the_nearest_atom_with_the_most_spin_Å": 1.85, "neighbours": "2 F at 1.66 to 1.70 Å and 4 O at 1.68 to 1.85 Å", "spin_on_each_atom": {"HSE06": -0.011, "DD-PBE0": -0.013, "r²SCAN": -0.011, "PBEsol": -0.008}, "spin_in_its_sphere_in_HSE06": {"s": -0.002, "p": -0.006, "d": -0.004}, "isotropic_a_MHz": {"HSE06": 18.2, "DD-PBE0": 20.3, "r²SCAN": 17.5, "PBEsol": 16.0}, "axial_b_MHz": {"HSE06": 0.24, "DD-PBE0": 0.18, "r²SCAN": 0.18, "PBEsol": 0.27}, "principal_values_in_HSE06_MHz": [18.7, 18.0, 17.9], "axis_of_b_in_HSE06": "-0.26 0.90 -0.34"}, {"nucleus": "²⁹Si", "count": 1, "place_Å": "2.04 -0.74 -1.78", "from_the_nearest_atom_with_the_most_spin_Å": 3.44, "neighbours": "4 O at 1.60 to 1.63 Å", "spin_on_each_atom": {"HSE06": 0.003, "DD-PBE0": 0.002, "r²SCAN": 0.002, "PBEsol": 0.005}, "spin_in_its_sphere_in_HSE06": {"s": -0.002, "p": -0.002, "d": 0.003}, "isotropic_a_MHz": {"HSE06": 14.1, "DD-PBE0": 12.8, "r²SCAN": 16.3, "PBEsol": 14.4}, "axial_b_MHz": {"HSE06": -0.9, "DD-PBE0": -0.88, "r²SCAN": -0.7, "PBEsol": -0.51}, "principal_values_in_HSE06_MHz": [15.5, 14.5, 12.3], "axis_of_b_in_HSE06": "-0.67 0.74 -0.07"}], "agreement_between_methods": {"about": "Each is against HSE06. The overlap is 1 − Σ|s − s′|/Σ(|s| + |s′|) over all atoms, and is 1 where their spins are the same. The counts and the mean are over the shells above that have a principal value of 5 MHz or more in HSE06, and the mean is of the changes' sizes, in the principal value whose axis lies nearest to that of HSE06's largest.", "DD-PBE0": {"overlap_of_the_atoms'_spins": 0.91, "shells_with_the_same_sign_of_a": "7 of 8", "same_strongest_shell": true, "mean_change_in_the_largest_principal_value_percent": 16}, "r²SCAN": {"overlap_of_the_atoms'_spins": 0.94, "shells_with_the_same_sign_of_a": "8 of 8", "same_strongest_shell": true, "mean_change_in_the_largest_principal_value_percent": 18}, "PBEsol": {"overlap_of_the_atoms'_spins": 0.86, "shells_with_the_same_sign_of_a": "7 of 8", "same_strongest_shell": true, "mean_change_in_the_largest_principal_value_percent": 29}}, "host_crystal": {"space_group": "P3_221", "primitive_cell_Å": ["4.9192 0.0000 0.0000", "-2.4596 4.2602 0.0000", "0.0000 0.0000 5.4160"], "supercell_matrix": [[-2, 1, 0], [-2, -3, 0], [2, 1, 2]], "nearest_image_Å": 13}, "run_times": ["a rough start in PBEsol or PBEsol+U, an HSE06 relaxation, and the couplings in HSE06 and then in the three other methods, in VASP (146 atoms): 5,992 s on 16 vCPUs (AMD EPYC)."]}